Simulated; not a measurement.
{"formula": "Pb4Cu(SO4)2(OH)6", "space_group": "P-1", "property": "refractive index and optical absorption", "method": {"name": "r²SCAN by independent particles, moved to HSE06's gap, without excitons, local fields, phonons or spin–orbit coupling", "program": "dft", "known_error": "We have no test on magnets, and in our tests on 54 other crystals with direct gaps over 1.2 eV, it missed the refractive index measured below the gap by 3% on average."}, "notes": ["In a magnet one shift for all transitions is crude, and those within an ion's own shell, which colour many such crystals, are missing. If p, d or f levels of Pb form a band edge, spin–orbit coupling mixes them, which can brighten a weak or forbidden transition, though not one that parity forbids, and can shrink the spread between polarisations.", "The onsets share the error of HSE06's gap. In our tests on nine magnetic oxides of copper, HSE06's gap was always wider than the measured one, by 1.4 eV on average.", "Coordinates of k are in the reciprocal axes of the conventional cell.", "The remaining notes are on the crystal's structure and ground state.", "r²SCAN can choose the wrong magnetic order, or give one to a crystal that really has none."], "caution": "The crystal's structure or ground state is in some doubt; see the notes after the results.", "structure": {"cell": {"a": 5.816, "b": 7.984, "c": 7.993, "alpha": 112.09, "beta": 97.54, "gamma": 100.16}, "sites": [["Pb", "2i", 0.3699, 0.2549, 0.4885], ["Pb", "2i", 0.4424, 0.7288, 0.9538], ["Cu", "1a", 0, 0, 0], ["H", "2i", 0.157, 0.3432, 0.1953], ["H", "2i", 0.1809, 0.5898, 0.551], ["H", "2i", 0.2178, 0.919, 0.7504], ["S", "2i", 0.0606, 0.7366, 0.2779], ["O", "2i", 0.0836, 0.8085, 0.483], ["O", "2i", 0.1692, 0.5757, 0.2165], ["O", "2i", 0.1906, 0.8847, 0.2301], ["O", "2i", 0.1968, 0.317, 0.8104], ["O", "2i", 0.2102, 0.2312, 0.1861], ["O", "2i", 0.2751, 0.9565, 0.8821], ["O", "2i", 0.3227, 0.564, 0.6041]], "relaxed_in": "r²SCAN", "starting_structure": "a measured one from the Crystallography Open Database"}, "values": {"refractive_index_at_long_wavelengths": 1.8, "electronic_permittivity": 3.24, "refractive_index_at_589_nm": 1.82, "refractive_index_at_589_nm_by_polarisation": {"at 38° from c": 1.81, "at 46° from b": 1.83, "at 26° from a": 1.84}, "birefringence_at_long_wavelengths": 0.027, "birefringence_at_589_nm": 0.03, "abbe_number": 48, "onset_of_direct_absorption_at_1_per_μm_eV": 5.36, "onset_above_band_gap_eV": 1.01, "onset_of_direct_absorption_at_10_per_μm_eV": 6.15, "direct_absorption_at_589_nm_per_μm": 0, "efficiency_of_an_ideal_solar_cell_0.5_μm_thick_by_direct_absorption_percent": 0.0}, "measured": ["Measured: refractive index 1.871 (chenite, single crystal, at 589 nm, least principal value)."], "ground_state": {"method": "r²SCAN", "program": "dft", "energy_above_hull_meV_per_atom": 0, "magnetic_order": "ferromagnetic", "kind_of_order_is_decided_in_this_method": false}, "notes_on_the_results": {"notes": ["Every transition is moved up by 2.20 eV, which makes the least direct gap 4.43 eV, as in HSE06. The band gap in HSE06 is 4.35 eV, and without a phonon or the flip of a spin nothing is absorbed between the two.", "The transition across r²SCAN's least direct gap, at a point near k = (0.24, −0.47, 0.07), is forbidden or nearly so: its Kane energy 2|p|²/m is under 0.01 eV. No transition at that point up to 3.0 eV higher has a mean Kane energy of 1 eV.", "Direct absorption that is under 1 per μm, but can still matter in a thick piece, begins at the least direct gap of 4.43 eV.", "Some polarisation reaches 1 per μm at 4.82 eV, and at 5.50 eV all of them do, a spread of 0.68 eV. The first polarisation lies at 24° from c and the last at 48° from a, 28° apart. In between, the strongest absorption falls back to 0.50 per μm, at 5.02 eV.", "Up to 11 eV, the mean ε₂, smoothed, has a peak of 4.1 at 9.8 eV.", "The remaining notes are on the crystal's structure and ground state.", "The magnetic order is undecided, since the lowest states are too close to rank with confidence.", "Without a U, the gap in r²SCAN of a compound with moments on an open d shell can be several times too narrow."]}, "run_times": {"this_property": ["HSE06 single point with band energies (27 atoms, 36 k-points, bands at 9 k-points, spin-polarised): 1.7 min on 16 vCPUs (AMD EPYC).", "r²SCAN single point with independent-particle optics, 2 runs (27 atoms, 140 k-points, spin-polarised): 69 s (1 k-point for the optics, 38 empty bands) and 10 min (75 empty bands) on 16 vCPUs (AMD EPYC).", "Together these used 3.5 vCPU-hours."]}}